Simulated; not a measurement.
{"formula": "Cu2HgGeS4", "space_group": "Pmn2_1", "property": "point defect", "of": {"defect": "Ho on Hg's site"}, "method": {"name": "HSE06 supercell at one k-point, with the atoms held where r²SCAN left them after a search in PBEsol, and corrected for its size, with the 4f electrons of Ho held in the core, as many as Ho³⁺ has", "program": "VASP 6.6.1, with our DFT code for the band gap and the permittivities, and pydefect 0.10.1 for the correction", "known_error": "This sort of defect wasn't checked systematically, but donors' levels deeper than 0.1 eV were 0.3 eV from measured ones on average, and anion vacancies' 0.5 eV; any level at which the 4f shell of Ho gains or loses an electron is missing, and so is any charge that needs one."}, "notes": ["Only the nearest neighbours are listed, so longer bonds may be left out.", "A shallow level's depth isn't the hybrid's own, since the model takes its mass and permittivity from the study in r²SCAN.", "The remaining notes are on the crystal's structure and ground state.", "r²SCAN puts Cu's and Ag's filled d levels too high, so such a compound's gap is typically 0.6 to 1.1 eV too narrow, and can close."], "caution": "Some of these results are doubtful; see the notes after them.", "structure": {"cell": {"a": 7.704, "b": 6.544, "c": 6.316}, "sites": [["Cu", "4b", 0.2495, 0.1698, 0], ["Hg", "2a", 0, 0.3448, 0.4947], ["Ge", "2a", 0, 0.6776, 0.0033], ["S", "2a", 0, 0.3432, 0.091], ["S", "2a", 0, 0.7088, 0.6479], ["S", "4b", 0.2297, 0.8446, 0.1382]], "relaxed_in": "r²SCAN", "starting_structure": "a calculated one from the Materials Project"}, "values": {"host_band_gap_eV": 1.19, "stable_charges": [1, 0], "transition_levels": [{"charges": "+1/0", "above_valence_band_eV": 1.18, "below_conduction_band_eV": 0.01, "kind": "shallow donor"}]}, "ground_state": {"method": "r²SCAN", "program": "our DFT code", "energy_above_hull_meV_per_atom": 1, "magnetic_order": "none"}, "notes_on_the_results": {"notes": ["Charges from +1 to −1 were calculated, in a supercell of 64 atoms whose images lie 11.9 Å apart. There, at one mean-value k-point, away from Γ, VASP relaxed eleven defect structures with PBEsol, and then, with r²SCAN, the best at each charge that the defect held. A relaxation stops, often at its first step in the second functional, once it is predicted to gain under 4 meV more in the first or 8 meV in the second, and that gain is counted. One that runs out of steps may have up to 50 meV left. The size correction (after Kumagai and Oba) uses a static permittivity of 11.6 to 15.2 by axis, from our DFT code's perturbation theory with r²SCAN. That functional gives this crystal a direct gap of only 0.36 eV, so the permittivity is a rough one, from a coarse k-mesh that avoids the points of high symmetry.", "VASP then ran HSE06 on two of the defect's structures and on the perfect cell, with the atoms held. Those are the states that were stable in r²SCAN or might become so, and the hybrid hasn't tested any other charge. The valence-band top is the perfect cell's highest level, moved by r²SCAN's step from its k-point to the true top, and the gap of 1.2 eV is HSE06's by our DFT code. These values leave out spin–orbit coupling, which narrows the ground state's gap by 0.02 eV.", "As the Fermi level rises through the gap, the defect's charge goes from +1 to 0. (+1/0) is shallow: no deeper state of its electron was found, and a hydrogen-like model with a calculated band mass of 0.13 free-electron masses binds it by roughly 0.01 eV. No negative state was found to be stable in the gap.", "Counting from the valence-band top, the study from r²SCAN's energies, in the same gap, has (+1/0) shallow, about 0.01 eV from the conduction-band bottom by a hydrogen-like model.", "At a charge of +1, it has 4 S at 2.59 to 2.63 Å, where Hg had 4 S at 2.55 to 2.59 Å.", "The 4f electrons of Ho are held in the core, so any band edge, level or trapping that they would bring is left out. At a charge of −1 the extra electrons spread widely from each of the search's usual starting structures that settled in PBEsol, whose conduction band lies too low. So four distorted starting structures were relaxed again at a k-point where that band lies 0.40 eV higher. The lowest structure that kept those electrons localised was relaxed in r²SCAN at the usual k-point, and kept them there too.", "Another form of this crystal is 2 meV per atom lower, so this one may be unstable to a distortion that this supercell can't hold."]}, "run_times": {"this_property": ["Our DFT code, r²SCAN single point (16 atoms, 36 k-points): 14 s on 4 vCPUs (AMD EPYC).", "Our DFT code, HSE06 single point with band energies (16 atoms, 54 k-points, bands at 1 k-point): 3.7 min on 16 vCPUs (AMD EPYC).", "Our DFT code, r²SCAN single point with band energies (16 atoms, 64 k-points, bands at 4 k-points): 24 s on 4 vCPUs (AMD EPYC).", "Our DFT code, r²SCAN DFPT permittivity and Born charges with their ground state (16 atoms, 36 k-points): 5.1 min on 16 vCPUs (AMD EPYC).", "Our DFT code, r²SCAN DFPT Γ-point phonons with their ground state (16 atoms, 36 k-points): 39 min on 16 vCPUs (AMD EPYC).", "pydefect, finite-size charge corrections, 15 runs: 2 to 3 s each on 4 vCPUs, summing to 32 s.", "Its runs, timed or not, include those on the perfect crystal, and the semilocal search for the defect's structures."]}}